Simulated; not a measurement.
{"formula": "ScAl", "space_group": "P4/mmm", "property": "magnetic moments under pressure", "method": {"name": "r²SCAN, from cells of slightly less and more volume with the shape and atoms relaxed, at 0 K", "program": "dft", "known_error": "In our tests of r²SCAN on three strongly magnetic metals, the net moment's fall with pressure was within 12% of the measured one in two of them, but three times too small in YFe₂, and in 29 crystals whose d ln m/d ln V was 1 or more, another meta-GGA found no magnetic order in half, and typically differed by a factor of two in the rest."}, "caution": "The crystal's structure or ground state is in some doubt; see the notes after the results.", "structure": {"cell": {"a": 3.058, "c": 4.14}, "sites": [["Sc", "1a", 0, 0, 0], ["Al", "1d", 0.5, 0.5, 0.5]], "relaxed_in": "r²SCAN", "starting_structure": "a guess, made by putting other elements into another crystal's structure, and relaxing or resizing it with learned potentials"}, "values": {"log_moment_slope_with_log_volume": 0.93, "hydrostatic_bulk_modulus_GPa": 81.1}, "ground_state": {"method": "r²SCAN", "program": "dft", "energy_above_hull_meV_per_atom": 6, "magnetic_order": "antiferromagnetic"}, "notes_on_the_results": {"notes": ["With 2% less and more volume (steps of 0.02 in ln V), and the shape and atoms relaxed, in the same magnetic order, the pressure changes by +1.68 and −1.56 GPa, which is a bulk modulus of 81.1 GPa. Each 1% of volume changes a by 0.35% and c by 0.31%.", "The integral of the spin density's size, which is 0.20 μB per atom, changes by −1.84% when squeezed and by +1.90% when stretched, so d ln m/d ln V is 0.93.", "The remaining notes are on the crystal's structure and ground state.", "The crystal lies 6 meV per atom above another structure of this formula, one from OQMD in space group Pbam.", "DFT often gives a metal weak moments that the real one lacks, so this one's may not be real."]}, "run_times": {"this_property": ["r²SCAN relaxation in a fixed cell, 7 runs (4 atoms, 2,700 k-points, spin-polarised, 1 step): 7 to 11 s each on 16 vCPUs (Intel Xeon), summing to 59 s."]}}